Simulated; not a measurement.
{"formula": "HfZrCTe", "space_group": "R3m", "property": "orbital make-up of the electronic states", "method": {"name": "r²SCAN, with Löwdin's projections of the states", "program": "our DFT code", "known_error": "In our tests on 61 crystals, our DFT code and VASP agreed within 0.05 eV on a centre and 1 point on a share nine times in ten, but another choice of orbitals often changes a share by 10 to 60% of itself, and typically moves a centre by 0.1 eV, or by 0.3 for an early metal's d and 0.7 for a metal's p."}, "notes": ["Our DFT code projects the states on free atoms' orbitals, made orthogonal by Löwdin's method, and our own script averages over energy, so counts and shares are approximate.", "A shell's centre is the mean energy of the middle 80% of its filled states, over all its element's atoms, and its marks are the means around their 10% and 90% points. Its count includes its share of the bonds, so a formally empty shell has one too.", "Energies are from the Fermi level, and states are counted down to −17 eV. A shell may have gaps between its marks, so its centre is a mean and needn't be a level. Weight in a distant band can pull a mark far out, and the centre too.", "Densities of states are of both spins, and are converged to about 5%, except beside narrow peaks and in dips. Those at the Fermi level are averaged over about 0.1 eV, so beside a steep edge they take in its tail.", "The rest of the states lies in shells that aren't named, such as most elements' outer s, or in no orbital, as between the atoms. Most metals' empty p shells aren't projected on, so their neighbours' counts and shares take in part of that weight.", "These states are calculated without spin–orbit coupling, which would split Hf 5d and Te 5p."], "structure": {"cell": {"a": 3.528, "c": 19.898}, "sites": [["Hf", "3a", 0, 0, 0], ["Zr", "3a", 0, 0, 0.2149], ["C", "3a", 0, 0, 0.6135], ["Te", "3a", 0, 0, 0.4412]], "relaxed_in": "r²SCAN", "starting_structure": "a calculated one from the Alexandria database"}, "values": {"filled_shells": {"Hf 5d": {"electrons_per_atom": 3.0, "centre_eV": null, "lower_mark_eV": null, "upper_mark_eV": -1.1}, "Zr 4d": {"electrons_per_atom": 3.0, "centre_eV": -3.11, "lower_mark_eV": null, "upper_mark_eV": -0.9}, "C 2p": {"electrons_per_atom": 3.3, "centre_eV": -3.75, "lower_mark_eV": -5.4, "upper_mark_eV": -2.7}, "Te 5s": {"electrons_per_atom": 1.6, "centre_eV": -12.79, "lower_mark_eV": -13.9, "upper_mark_eV": -9.9}, "Te 5p": {"electrons_per_atom": 4.4, "centre_eV": -4.43, "lower_mark_eV": -6.6, "upper_mark_eV": -1.9}}, "states_at_the_fermi_level_per_eV_per_atom": 0.16, "mean_states_per_eV_per_atom_in_ranges_from_the_fermi_level": {"−1.5 to 0 eV": 0.31, "−0.3 to 0 eV": 0.11, "0 to 0.3 eV": 0.2, "0 to 1.5 eV": 0.48}, "shares_at_the_fermi_level_percent": {"Zr 4d": 41, "Hf 5d": 41, "C 2p": 7, "Te 5p": 4, "Te 5s": 1, "the rest": 7}, "states_at_the_fermi_level_per_eV_per_atom_of_its_element": {"Hf 5d": 0.27, "Zr 4d": 0.27, "C 2p": 0.044, "Te 5s": 0.007, "Te 5p": 0.025}}, "ground_state": {"method": "r²SCAN", "program": "our DFT code", "energy_above_hull_meV_per_atom": 75, "magnetic_order": "none"}, "notes_on_the_results": {"notes": ["Part of Hf 5d lies far down, among the s bands, which pull its lower mark down to −9.9 eV, and can pull its centre too, which comes out at −3.89 eV, so neither is given as a value.", "Part of Zr 4d lies far down, among the s bands, which pull its lower mark down to −8.3 eV, so that isn't given as a value.", "Within 1.5 eV of the Fermi level the density of states, per eV and atom and averaged over about 0.1 eV, is highest (0.92) at +1.05 eV. Within 1.5 eV of the Fermi level it is lowest (0.077) at −0.30 eV."]}, "run_times": {"this_property": ["Our DFT code, r²SCAN single point with density of states (4 atoms, 12×12×12 k-mesh, 22×22×22 k-mesh for the density of states): 46 s on 16 vCPUs (Intel Xeon)."]}}